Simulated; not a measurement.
{"formula": "PbSeO3", "space_group": "P2_1/m", "property": "phonon spectrum", "method": {"name": "harmonic phonons by finite displacements in r²SCAN+rVV10", "program": "The DFT code for the forces and phonopy 4.13 for the interpolation, with our own scripts for the force constants and sums", "known_error": "In our tests of r²SCAN on insulators without moments, the highest optical frequency at Γ, without any longitudinal shift, was typically 1.3% from the measured one (91 crystals) and the entropy at 298 K 1.2% (62), with nine in ten within about 6 and 4%, but one soft polar mode was 30% too low."}, "notes": ["The force constants are from frozen waves at 8 distinct wavevectors, on a superlattice that is at least 9 Å across.", "The LO–TO splitting is from Born charges and ε∞ found by perturbation theory with r²SCAN.", "The optical frequencies at Γ are without the shift of the longitudinal modes.", "On a superlattice under 10 Å across the displacements may be off by 5% or more, since it has few of the long waves on which they rest.", "The sums over the modes are given whether or not the crystal survives to each temperature, and leave out anharmonicity and thermal expansion.", "An instability between the calculated wavevectors could be missed, as could a weak one to a uniform strain.", "The Debye temperature is that of a Debye spectrum with the same mean frequency, and can lie far from the usual one, which rests on the sound waves.", "The dispersion's lines are in the reciprocal axes of the conventional cell, and run from Γ up to the wave that doubles the primitive cell. A point with * is interpolated, which is least sure for the lowest branches, and can make a real mode imaginary. At ζ = 0 the longitudinal modes have their shift for that direction. On a superlattice under 10 Å across, a low mode with * can be off by half or more, as one was in our test of HfVGe.", "Wavevectors q are in the reciprocal axes of the conventional cell.", "The vibrations are calculated without spin–orbit coupling, which can shift them with such heavy atoms.", "The remaining notes are on the crystal's structure and ground state.", "The gap in r²SCAN+rVV10 is typically 20 to 30% too narrow, by our tests.", "With spin–orbit coupling a gap in r²SCAN+rVV10 is usually too narrow, so it needn't be nearer the real one than the gap without."], "values": {"has_imaginary_modes": false, "highest_frequency_cm-1": 812, "optical_frequencies_at_gamma_cm-1": [55, 57, 64, 72, 80, 81, 88, 96, 124, 127, 142, 149, 187, 202, 207, 356, 356, 365, 378, 429, 435, 661, 686, 716, 722, 784, 794], "highest_longitudinal_frequency_at_gamma_cm-1": 811, "frequencies_at_zone_boundary_cm-1": {"q = (1/2, 0, 0)": [20, 40, 49, 50, 64, 85, 89, 93, 120, 128, 129, 143, 150, 152, 177, 180, 181, 194, 333, 339, 359, 377, 442, 474, 679, 686, 716, 756, 807, 810], "q = (1/2, 0, 1/2)": [23, 51, 52, 56, 65, 92, 98, 99, 101, 114, 121, 128, 144, 147, 170, 179, 194, 220, 336, 337, 364, 389, 442, 469, 676, 689, 722, 733, 804, 806], "q = (0, 0, 1/2)": [30, 36, 44, 49, 69, 75, 76, 80, 84, 99, 102, 136, 145, 151, 151, 187, 193, 209, 353, 356, 366, 367, 447, 477, 665, 684, 728, 744, 792, 795], "q = (1/2, 1/2, 1/2)": [37, 37, 53, 53, 73, 73, 97, 97, 107, 107, 130, 130, 146, 146, 169, 169, 196, 196, 360, 360, 389, 389, 438, 438, 696, 696, 715, 715, 802, 802], "q = (0, 1/2, 1/2)": [38, 38, 52, 52, 74, 74, 100, 100, 109, 109, 138, 138, 162, 162, 180, 180, 223, 223, 337, 337, 353, 353, 453, 453, 702, 702, 752, 752, 786, 786], "q = (0, 1/2, 0)": [44, 44, 48, 48, 76, 76, 85, 85, 106, 106, 114, 114, 159, 159, 205, 205, 225, 225, 339, 339, 365, 365, 439, 439, 712, 712, 743, 743, 784, 784], "q = (1/2, 1/2, 0)": [46, 46, 49, 49, 70, 70, 105, 105, 131, 131, 134, 134, 148, 148, 155, 155, 186, 186, 353, 353, 391, 391, 442, 442, 693, 693, 726, 726, 804, 804]}, "dispersion_cm-1": {"(ζ, 0, 0)": {"ζ = 0": [0, 0, 0, 55, 57, 64, 72, 80, 81, 89, 124, 127, 142, 149, 152, 187, 202, 245, 356, 356, 365, 402, 432, 435, 661, 687, 722, 778, 794, 810], "ζ = 1/4*": [28, 35, 44, 55, 64, 70, 77, 92, 99, 115, 119, 131, 140, 156, 166, 172, 199, 226, 346, 351, 357, 389, 437, 457, 669, 687, 719, 767, 798, 812], "ζ = 1/2": [20, 40, 49, 50, 64, 85, 89, 93, 120, 128, 129, 143, 150, 152, 177, 180, 181, 194, 333, 339, 359, 377, 442, 474, 679, 686, 716, 756, 807, 810]}, "(0, ζ, 0)": {"ζ = 0": [0, 0, 0, 55, 57, 72, 80, 81, 88, 96, 109, 124, 135, 142, 187, 202, 207, 223, 356, 363, 365, 378, 429, 435, 687, 716, 722, 748, 784, 794], "ζ = 1/4*": [22, 30, 47, 57, 66, 69, 84, 87, 95, 102, 111, 113, 148, 155, 195, 208, 212, 224, 344, 352, 365, 373, 434, 439, 700, 717, 721, 752, 784, 789], "ζ = 1/2": [44, 44, 48, 48, 76, 76, 85, 85, 106, 106, 114, 114, 159, 159, 205, 205, 225, 225, 339, 339, 365, 365, 439, 439, 712, 712, 743, 743, 784, 784]}, "(0, 0, ζ)": {"ζ = 0": [0, 0, 0, 55, 57, 64, 72, 80, 81, 95, 124, 127, 142, 149, 172, 187, 202, 213, 356, 356, 365, 383, 435, 479, 661, 687, 722, 745, 792, 794], "ζ = 1/4*": [18, 25, 46, 46, 58, 71, 74, 79, 82, 96, 116, 130, 142, 150, 162, 187, 204, 207, 354, 356, 365, 374, 442, 478, 663, 685, 725, 745, 792, 794], "ζ = 1/2": [30, 36, 44, 49, 69, 75, 76, 80, 84, 99, 102, 136, 145, 151, 151, 187, 193, 209, 353, 356, 366, 367, 447, 477, 665, 684, 728, 744, 792, 795]}}, "density_of_states": {"bin_width_cm-1": 50, "percent_of_modes": [8, 19, 16, 12, 4, 0, 4, 10, 4, 2, 0, 0, 0, 5, 7, 5, 3]}, "mean_frequency_cm-1": 294, "mean_frequency_by_element_cm-1": {"Pb": 67, "Se": 251, "O": 384}, "debye_temperature_of_the_mean_frequency_K": 564, "widest_gap_cm-1": 169, "branch_groups": [{"branches": 18, "range_cm-1": [0, 245], "kinetic_energy_percent": {"O": 43, "Pb": 33, "Se": 24}}, {"branches": 4, "range_cm-1": [333, 405], "kinetic_energy_percent": {"O": 90}}, {"branches": 2, "range_cm-1": [429, 492], "kinetic_energy_percent": {"O": 79, "Se": 21}}, {"branches": 6, "range_cm-1": [661, 812], "kinetic_energy_percent": {"O": 84, "Se": 16}}], "zero_point_energy_meV_per_atom": 54.7, "vibrational_free_energy_meV_per_atom": {"50 K": 54, "100 K": 49, "200 K": 32, "298 K": 5, "600 K": -114, "1000 K": -327}, "vibrational_entropy_J_per_K_mol_atoms": {"50 K": 4.8, "100 K": 11.7, "200 K": 22.0, "298 K": 29.6, "600 K": 44.9, "1000 K": 57.1}, "isochoric_heat_capacity_J_per_K_mol_atoms": {"50 K": 7.3, "100 K": 12.4, "200 K": 17.4, "298 K": 20.2, "600 K": 23.4, "1000 K": 24.3}, "isochoric_specific_heat_at_298_K_J_per_g_K": 0.302, "mean_on_site_force_constant_N_per_m": {"Pb": 75, "Se": 552, "O": 197}, "rms_displacement_along_one_axis_at_298_K_Å": {"Pb": 0.124, "Se": 0.101, "O": 0.137}, "rms_displacement_along_one_axis_at_0_K_Å": {"Pb": 0.039, "Se": 0.041, "O": 0.069}, "rms_displacement_by_axis_at_298_K_Å": {"Pb": {"a": 0.111, "b": 0.141, "c": 0.115}, "Se": {"a": 0.094, "b": 0.114, "c": 0.096}, "O": {"a": 0.121, "b": 0.145, "c": 0.143}}}, "measured": ["Measured: standard entropy 166.1 J/(mol K), or 33.22 J/(K·mol of atoms) (298.15 K, derived from measured solubility and reaction enthalpy, uncertainty 21).", "Measured: standard entropy 166.09 J/(mol K) (298.15 K)."], "structure": {"cell": {"a": 4.532, "b": 5.485, "c": 6.51, "beta": 106.22}, "sites": [["Pb", "2e", 0.1378, 0.25, 0.3003], ["Se", "2e", 0.4132, 0.25, 0.8399], ["O", "2e", 0.7975, 0.25, 0.8765], ["O", "4f", 0.2969, 0.0125, 0.6654]], "relaxed_in": "r²SCAN+rVV10", "starting_structure": "a measured one from the Crystallography Open Database"}, "ground_state": {"method": "r²SCAN+rVV10", "program": "dft", "energy_above_hull_meV_per_atom": 0, "magnetic_order": "none"}, "notes_on_the_results": {"notes": ["The zone's boundary is listed only where a wave doubles the cell. The softest mode there has 57% of its kinetic energy on Pb, 30% on O and 13% on Se, and moves the atoms mostly along b. O moves furthest."]}, "run_times": {"this_property": ["r²SCAN+rVV10 single point, 19 runs (10 atoms, 96 k-points): 14 to 21 s each on 4 vCPUs (AMD EPYC), summing to 5.5 min.", "r²SCAN+rVV10 single point, 59 runs (20 atoms, 48 k-points): 8 to 17 s each on 16 vCPUs (AMD EPYC), summing to 11 min.", "r²SCAN DFPT permittivity and Born charges with their ground state (10 atoms, 60 k-points, further k-points of its own for the field's response): 8 s on 16 vCPUs (AMD EPYC).", "phonopy, phonon spectrum and thermal properties from given force constants (10 atoms): 3 s on 4 vCPUs (AMD EPYC).", "phonopy, phonon density of states from given force constants (10 atoms): 2 s on 4 vCPUs (AMD EPYC).", "phonopy, phonon dispersion from given force constants (10 atoms): 2 s on 4 vCPUs (AMD EPYC).", "Together these used 3.3 vCPU-hours."]}}